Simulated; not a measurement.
{"material": "amorphous In₀.₆Ga₀.₄O₁.₅ on GaN", "family": "amorphous insulators on GaN and silicon carbide", "design": {"channel": "GaN", "host": "In", "guest": "Ga", "share": 0.4, "nitrogen": 0}, "what": "one periodic stack of amorphous In₀.₆Ga₀.₄O₁.₅ and GaN(0001), with two interfaces", "formula": "Ga140In30H18N120O84", "method": "Quenched from the melt with the learned potential PET-MAD, and partly relaxed in r²SCAN with the channel's inner planes held. The barriers use this stack's line-up, HSE06 edges for the channel, and dielectric-dependent PBE0 edges for the vibrating glass. The channel is two mirrored halves, whose backs are capped with hydrogen and face each other across a gap.", "check_against_measurements": {"summary": "Barriers for holes were compared with 18 photoemission values from three groups, mostly of simple oxides on GaN. A change of insulator within one group's values was 0.63 eV off, against 1.03 eV for predicting no change, but among the metal oxides alone it was hardly better than predicting no change. Barriers for electrons failed the same check (1.6 eV off, no better than no change), and oxynitrides, the interface's own dipole and the other properties are unchecked.", "properties": {"barrier for holes": {"bar": "missed, with an error in a change of 0.63 eV, where 0.5 was allowed and predicting no change gives 1.03", "least_change_taken_as_resolved": "0.65 eV"}}, "failed": {"barrier for electrons": "an error in a change of 1.63 eV, against a bar of 0.50 and 1.60 for predicting no change"}}, "known_limit": "Against 12 measured cases on GaN and SiC, ten of this method's conduction edges were within about 0.8 eV, as often high as low. MgO's was about 3 eV too low, and that of an oxide of Al and Ti 1.5 eV too high. So a change in the barrier for electrons between insulators was no better than predicting none.", "caveats": ["By our own rule, a cell is partly crystallised if its cations' strongest Bragg peak is over half a perfect crystal's. Glassy ones have 0.15 to 0.4 of it, and some lie between.", "The hybrid's gaps of these glasses can miss those of real films by about 2 eV either way. Silica's is 9.9 eV against a measured 8.9 (Afanas'ev and Stesmans, 2000), and MgO's barriers on GaN are 2.3 eV for holes and 0.1 for electrons, against a measured 1.2 and 2.8 (Supardan and colleagues, 2019)."], "quench_ps": 13.8, "partly_crystallised": false, "strongest_bragg_peak_of_the_cations": 0.278, "barriers_ev": {"electrons": -1.265, "holes": 1.281}, "r2scan_gap_at_one_k_point_ev": 1.691, "largest_force_left_ev_angstrom": 0.027, "structure_from_learned_potential": {"lattice_angstrom": [[9.567, 5.524, 0.0], [-9.567, 5.524, 0.0], [0.0, 0.0, 46.603]], "sites_fractional": [["Ga", 0.0001, 0.4993, 0.6019], ["Ga", 0.1665, 0.8318, 0.6011], ["Ga", 0.9968, 0.9989, 0.6027], ["Ga", 0.1649, 0.33, 0.6018], ["Ga", 0.3348, 0.6665, 0.6003], ["Ga", 0.3265, 0.163, 0.606], ["Ga", 0.5014, 0.4973, 0.601], ["Ga", 0.6659, 0.8322, 0.602], ["Ga", 0.4988, 0.9955, 0.602], ["Ga", 0.665, 0.3308, 0.6012], ["Ga", 0.8326, 0.6649, 0.6021], ["Ga", 0.8328, 0.164, 0.6009], ["N", 0.1672, 0.6653, 0.5876], ["N", 0.3337, 0.0013, 0.5893], ["N", 0.1638, 0.1631, 0.5887], ["N", 0.3332, 0.4973, 0.5883], ["N", 0.501, 0.8314, 0.5872], ["N", 0.495, 0.3276, 0.5887], ["N", 0.6662, 0.6658, 0.5882], ["N", 0.8314, 0.9971, 0.5879], ["N", 0.6659, 0.1639, 0.588], ["N", 0.8328, 0.4987, 0.5883], ["N", 0.9989, 0.8331, 0.5883], ["N", 0.9991, 0.3317, 0.588], ["Ga", 0.1666, 0.6665, 0.5461], ["Ga", 0.3337, 0.0012, 0.5472], ["Ga", 0.1668, 0.1659, 0.547], ["Ga", 0.3333, 0.4994, 0.5464], ["Ga", 0.5006, 0.8335, 0.546], ["Ga", 0.4985, 0.3316, 0.5469], ["Ga", 0.6668, 0.6668, 0.5464], ["Ga", 0.8333, 0.9995, 0.5463], ["Ga", 0.6665, 0.1662, 0.5464], ["Ga", 0.8334, 0.5, 0.5465], ["Ga", 0.9997, 0.8336, 0.5466], ["Ga", 0.0001, 0.3333, 0.5464], ["N", 0.0, 0.5, 0.5326], ["N", 0.1667, 0.8333, 0.5326], ["N", 0.0, 0.0, 0.5326], ["N", 0.1667, 0.3333, 0.5326], ["N", 0.3333, 0.6667, 0.5326], ["N", 0.3333, 0.1667, 0.5326], ["N", 0.5, 0.5, 0.5326], ["N", 0.6667, 0.8333, 0.5326], ["N", 0.5, 0.0, 0.5326], ["N", 0.6667, 0.3333, 0.5326], ["N", 0.8333, 0.6667, 0.5326], ["N", 0.8333, 0.1667, 0.5326], ["Ga", 0.0, 0.5, 0.4906], ["Ga", 0.1667, 0.8333, 0.4906], ["Ga", 0.0, 0.0, 0.4906], ["Ga", 0.1667, 0.3333, 0.4906], ["Ga", 0.3333, 0.6667, 0.4906], ["Ga", 0.3333, 0.1667, 0.4906], ["Ga", 0.5, 0.5, 0.4906], ["Ga", 0.6667, 0.8333, 0.4906], ["Ga", 0.5, 0.0, 0.4906], ["Ga", 0.6667, 0.3333, 0.4906], ["Ga", 0.8333, 0.6667, 0.4906], ["Ga", 0.8333, 0.1667, 0.4906], ["N", 0.1667, 0.6667, 0.4769], ["N", 0.3333, 1.0, 0.4769], ["N", 0.1667, 0.1667, 0.4769], ["N", 0.3333, 0.5, 0.4769], ["N", 0.5, 0.8333, 0.4769], ["N", 0.5, 0.3333, 0.4769], ["N", 0.6667, 0.6667, 0.4769], ["N", 0.8333, 1.0, 0.4769], ["N", 0.6667, 0.1667, 0.4769], ["N", 0.8333, 0.5, 0.4769], ["N", 0.0, 0.8333, 0.4769], ["N", 1.0, 0.3333, 0.4769], ["Ga", 0.1667, 0.6667, 0.4349], ["Ga", 0.3333, 1.0, 0.4349], ["Ga", 0.1667, 0.1667, 0.4349], ["Ga", 0.3333, 0.5, 0.4349], ["Ga", 0.5, 0.8333, 0.4349], ["Ga", 0.5, 0.3333, 0.4349], ["Ga", 0.6667, 0.6667, 0.4349], ["Ga", 0.8333, 1.0, 0.4349], ["Ga", 0.6667, 0.1667, 0.4349], ["Ga", 0.8333, 0.5, 0.4349], ["Ga", 0.0, 0.8333, 0.4349], ["Ga", 1.0, 0.3333, 0.4349], ["N", 0.0, 0.5, 0.4211], ["N", 0.1667, 0.8333, 0.4211], ["N", 0.0, 0.0, 0.4211], ["N", 0.1667, 0.3333, 0.4211], ["N", 0.3333, 0.6667, 0.4211], ["N", 0.3333, 0.1667, 0.4211], ["N", 0.5, 0.5, 0.4211], ["N", 0.6667, 0.8333, 0.4211], ["N", 0.5, 0.0, 0.4211], ["N", 0.6667, 0.3333, 0.4211], ["N", 0.8333, 0.6667, 0.4211], ["N", 0.8333, 0.1667, 0.4211], ["Ga", 0.0, 0.5, 0.3791], ["Ga", 0.1667, 0.8333, 0.3791], ["Ga", 0.0, 0.0, 0.3791], ["Ga", 0.1667, 0.3333, 0.3791], ["Ga", 0.3333, 0.6667, 0.3791], ["Ga", 0.3333, 0.1667, 0.3791], ["Ga", 0.5, 0.5, 0.3791], ["Ga", 0.6667, 0.8333, 0.3791], ["Ga", 0.5, 0.0, 0.3791], ["Ga", 0.6667, 0.3333, 0.3791], ["Ga", 0.8333, 0.6667, 0.3791], ["Ga", 0.8333, 0.1667, 0.3791], ["N", 0.1667, 0.6667, 0.3654], ["N", 0.3333, 1.0, 0.3654], ["N", 0.1667, 0.1667, 0.3654], ["N", 0.3333, 0.5, 0.3654], ["N", 0.5, 0.8333, 0.3654], ["N", 0.5, 0.3333, 0.3654], ["N", 0.6667, 0.6667, 0.3654], ["N", 0.8333, 1.0, 0.3654], ["N", 0.6667, 0.1667, 0.3654], ["N", 0.8333, 0.5, 0.3654], ["N", 0.0, 0.8333, 0.3654], ["N", 1.0, 0.3333, 0.3654], ["H", 0.3333, 1.0, 0.3435], ["H", 0.1667, 0.1667, 0.3435], ["H", 0.3333, 0.5, 0.3435], ["H", 0.5, 0.8333, 0.3435], ["H", 0.6667, 0.6667, 0.3435], ["H", 0.6667, 0.1667, 0.3435], ["H", 0.8333, 0.5, 0.3435], ["H", 0.0, 0.8333, 0.3435], ["H", 1.0, 0.3333, 0.3435], ["Ga", 0.0031, 0.4952, 0.0001], ["Ga", 0.1706, 0.8364, 0.9986], ["Ga", 0.0011, 0.0003, 0.0022], ["Ga", 0.1731, 0.3335, 0.9992], ["Ga", 0.3399, 0.6707, 0.9984], ["Ga", 0.3365, 0.1691, 0.0011], ["Ga", 0.506, 0.507, 0.0004], ["Ga", 0.6711, 0.8345, 0.9996], ["Ga", 0.5082, 0.0083, 0.9995], ["Ga", 0.6674, 0.3329, 0.0017], ["Ga", 0.8367, 0.6637, 0.9984], ["Ga", 0.8368, 0.1645, 0.0005], ["N", 0.1702, 0.6682, 0.0118], ["N", 0.3369, 0.0013, 0.0137], ["N", 0.1691, 0.1671, 0.0147], ["N", 0.3364, 0.5039, 0.0135], ["N", 0.5048, 0.838, 0.0131], ["N", 0.5015, 0.3371, 0.0141], ["N", 0.6745, 0.6693, 0.0137], ["N", 0.8343, 0.9977, 0.015], ["N", 0.6725, 0.1693, 0.0146], ["N", 0.8375, 0.4998, 0.0139], ["N", 0.0024, 0.8306, 0.0131], ["N", 0.0057, 0.3312, 0.014], ["Ga", 0.1675, 0.6672, 0.0547], ["Ga", 0.3338, 0.9999, 0.0554], ["Ga", 0.167, 0.1673, 0.056], ["Ga", 0.3334, 0.5006, 0.0553], ["Ga", 0.5008, 0.8341, 0.055], ["Ga", 0.5, 0.334, 0.0558], ["Ga", 0.6683, 0.6673, 0.0554], ["Ga", 0.8329, 0.9994, 0.0561], ["Ga", 0.6674, 0.1666, 0.0559], ["Ga", 0.8342, 0.5005, 0.0555], ["Ga", 0.0002, 0.8321, 0.0552], ["Ga", 0.0009, 0.3328, 0.0555], ["N", 0.0, 0.5, 0.0695], ["N", 0.1667, 0.8333, 0.0695], ["N", 0.0, 0.0, 0.0695], ["N", 0.1667, 0.3333, 0.0695], ["N", 0.3333, 0.6667, 0.0695], ["N", 0.3333, 0.1667, 0.0695], ["N", 0.5, 0.5, 0.0695], ["N", 0.6667, 0.8333, 0.0695], ["N", 0.5, 0.0, 0.0695], ["N", 0.6667, 0.3333, 0.0695], ["N", 0.8333, 0.6667, 0.0695], ["N", 0.8333, 0.1667, 0.0695], ["Ga", 0.0, 0.5, 0.1115], ["Ga", 0.1667, 0.8333, 0.1115], ["Ga", 0.0, 0.0, 0.1115], ["Ga", 0.1667, 0.3333, 0.1115], ["Ga", 0.3333, 0.6667, 0.1115], ["Ga", 0.3333, 0.1667, 0.1115], ["Ga", 0.5, 0.5, 0.1115], ["Ga", 0.6667, 0.8333, 0.1115], ["Ga", 0.5, 0.0, 0.1115], ["Ga", 0.6667, 0.3333, 0.1115], ["Ga", 0.8333, 0.6667, 0.1115], ["Ga", 0.8333, 0.1667, 0.1115], ["N", 0.1667, 0.6667, 0.1252], ["N", 0.3333, 1.0, 0.1252], ["N", 0.1667, 0.1667, 0.1252], ["N", 0.3333, 0.5, 0.1252], ["N", 0.5, 0.8333, 0.1252], ["N", 0.5, 0.3333, 0.1252], ["N", 0.6667, 0.6667, 0.1252], ["N", 0.8333, 1.0, 0.1252], ["N", 0.6667, 0.1667, 0.1252], ["N", 0.8333, 0.5, 0.1252], ["N", 0.0, 0.8333, 0.1252], ["N", 1.0, 0.3333, 0.1252], ["Ga", 0.1667, 0.6667, 0.1672], ["Ga", 0.3333, 1.0, 0.1672], ["Ga", 0.1667, 0.1667, 0.1672], ["Ga", 0.3333, 0.5, 0.1672], ["Ga", 0.5, 0.8333, 0.1672], ["Ga", 0.5, 0.3333, 0.1672], ["Ga", 0.6667, 0.6667, 0.1672], ["Ga", 0.8333, 1.0, 0.1672], ["Ga", 0.6667, 0.1667, 0.1672], ["Ga", 0.8333, 0.5, 0.1672], ["Ga", 0.0, 0.8333, 0.1672], ["Ga", 1.0, 0.3333, 0.1672], ["N", 0.0, 0.5, 0.1809], ["N", 0.1667, 0.8333, 0.1809], ["N", 0.0, 0.0, 0.1809], ["N", 0.1667, 0.3333, 0.1809], ["N", 0.3333, 0.6667, 0.1809], ["N", 0.3333, 0.1667, 0.1809], ["N", 0.5, 0.5, 0.1809], ["N", 0.6667, 0.8333, 0.1809], ["N", 0.5, 0.0, 0.1809], ["N", 0.6667, 0.3333, 0.1809], ["N", 0.8333, 0.6667, 0.1809], ["N", 0.8333, 0.1667, 0.1809], ["Ga", 0.0, 0.5, 0.2229], ["Ga", 0.1667, 0.8333, 0.2229], ["Ga", 0.0, 0.0, 0.2229], ["Ga", 0.1667, 0.3333, 0.2229], ["Ga", 0.3333, 0.6667, 0.2229], ["Ga", 0.3333, 0.1667, 0.2229], ["Ga", 0.5, 0.5, 0.2229], ["Ga", 0.6667, 0.8333, 0.2229], ["Ga", 0.5, 0.0, 0.2229], ["Ga", 0.6667, 0.3333, 0.2229], ["Ga", 0.8333, 0.6667, 0.2229], ["Ga", 0.8333, 0.1667, 0.2229], ["N", 0.1667, 0.6667, 0.2367], ["N", 0.3333, 1.0, 0.2367], ["N", 0.1667, 0.1667, 0.2367], ["N", 0.3333, 0.5, 0.2367], ["N", 0.5, 0.8333, 0.2367], ["N", 0.5, 0.3333, 0.2367], ["N", 0.6667, 0.6667, 0.2367], ["N", 0.8333, 1.0, 0.2367], ["N", 0.6667, 0.1667, 0.2367], ["N", 0.8333, 0.5, 0.2367], ["N", 0.0, 0.8333, 0.2367], ["N", 1.0, 0.3333, 0.2367], ["H", 0.3333, 1.0, 0.2585], ["H", 0.1667, 0.1667, 0.2585], ["H", 0.3333, 0.5, 0.2585], ["H", 0.5, 0.8333, 0.2585], ["H", 0.6667, 0.6667, 0.2585], ["H", 0.6667, 0.1667, 0.2585], ["H", 0.8333, 0.5, 0.2585], ["H", 0.0, 0.8333, 0.2585], ["H", 1.0, 0.3333, 0.2585], ["In", 0.4996, 0.4712, 0.729], ["O", 0.9787, 0.9924, 0.6426], ["O", 0.1868, 0.3341, 0.9596], ["O", 0.6256, 0.5695, 0.8475], ["In", 0.3368, 0.4935, 0.6628], ["Ga", 0.5107, 0.6828, 0.9392], ["Ga", 0.0669, 0.3489, 0.8186], ["O", 0.9419, 0.7877, 0.745], ["O", 0.0947, 0.6067, 0.8549], ["In", 0.9975, 0.83, 0.6631], ["O", 0.9384, 0.2872, 0.847], ["O", 0.515, 0.1604, 0.6911], ["O", 0.3112, 0.1715, 0.6453], ["O", 0.8373, 0.3206, 0.6907], ["O", 0.2415, 0.4505, 0.8389], ["In", 0.7446, 0.2296, 0.8297], ["O", 0.6687, 0.4876, 0.6933], ["Ga", 0.1665, 0.318, 0.7542], ["In", 0.6646, 0.1592, 0.6631], ["In", 0.8024, 0.9463, 0.8182], ["O", 0.1398, 0.276, 0.793], ["O", 0.1543, 0.667, 0.7441], ["O", 0.5671, 0.0611, 0.8454], ["O", 0.7939, 0.9735, 0.7454], ["O", 0.4542, 0.7103, 0.857], ["O", 0.2995, 0.9603, 0.849], ["O", 0.3684, 0.7023, 0.9589], ["O", 0.8421, 0.1397, 0.9621], ["O", 0.8383, 0.1567, 0.641], ["Ga", 0.8475, 0.694, 0.9219], ["O", 0.9292, 0.1186, 0.9126], ["O", 0.014, 0.331, 0.7421], ["O", 0.6686, 0.8353, 0.6426], ["O", 0.4426, 0.9858, 0.7883], ["In", 0.3594, 0.8642, 0.9374], ["O", 0.6786, 0.9991, 0.6873], ["O", 0.9792, 0.1518, 0.6888], ["O", 0.2673, 0.9347, 0.743], ["O", 0.6113, 0.8037, 0.7997], ["O", 0.9845, 0.4577, 0.9612], ["Ga", 0.7952, 0.8205, 0.7303], ["O", 0.0902, 0.7643, 0.7972], ["O", 0.3592, 0.8149, 0.6898], ["O", 0.5601, 0.8184, 0.9089], ["O", 0.6404, 0.6645, 0.7409], ["In", 0.6728, 0.3216, 0.7634], ["O", 0.4882, 0.2944, 0.7471], ["O", 0.1866, 0.868, 0.9581], ["O", 0.6017, 0.2768, 0.806], ["O", 0.4849, 0.2819, 0.913], ["In", 0.2996, 0.1246, 0.7599], ["O", 0.6808, 0.8304, 0.96], ["O", 0.0235, 0.8352, 0.868], ["O", 0.1751, 0.1743, 0.7361], ["Ga", 0.0991, 0.7361, 0.8825], ["O", 0.3247, 0.4865, 0.7447], ["O", 0.7869, 0.1104, 0.7998], ["O", 0.0, 0.9937, 0.9627], ["O", 0.6556, 0.3165, 0.6402], ["O", 0.0857, 0.4334, 0.9021], ["In", 0.6699, 0.658, 0.6681], ["O", 0.4954, 0.6687, 0.6869], ["In", 0.4632, 0.9965, 0.7172], ["In", 0.4985, 0.3113, 0.6663], ["O", 0.7571, 0.3973, 0.855], ["In", 0.9195, 0.4187, 0.8803], ["Ga", 0.5074, 0.8311, 0.6634], ["Ga", 0.1193, 0.6339, 0.8164], ["O", 0.2711, 0.7642, 0.897], ["Ga", 0.8314, 0.9956, 0.6648], ["O", 0.5095, 0.5341, 0.9615], ["O", 0.5146, 0.9786, 0.6406], ["O", 0.1668, 0.3334, 0.6414], ["Ga", 0.0933, 0.8045, 0.7239], ["In", 0.6092, 0.4178, 0.8789], ["O", 0.0133, 0.4634, 0.7962], ["In", 0.4823, 0.9002, 0.8751], ["In", 0.1113, 0.9349, 0.8285], ["O", 0.9299, 0.8755, 0.8034], ["O", 0.86, 0.8587, 0.9148], ["O", 0.2905, 0.6873, 0.7995], ["In", 0.176, 0.1508, 0.6879], ["O", 0.1107, 0.1126, 0.8469], ["O", 0.6552, 0.1354, 0.7438], ["O", 0.7881, 0.9198, 0.861], ["In", 0.6226, 0.961, 0.7727], ["Ga", 0.2997, 0.8175, 0.7719], ["O", 0.7676, 0.544, 0.7893], ["O", 0.1761, 0.0618, 0.9088], ["In", 0.2706, 0.5589, 0.8811], ["Ga", 0.583, 0.1952, 0.9334], ["In", 0.4353, 0.6253, 0.8147], ["O", 0.4526, 0.4486, 0.802], ["O", 0.0148, 0.5012, 0.641], ["Ga", 0.8349, 0.4857, 0.7008], ["O", 0.4704, 0.0384, 0.9064], ["Ga", 0.8361, 0.4606, 0.9448], ["Ga", 0.9065, 0.7234, 0.783], ["O", 0.436, 0.2637, 0.8531], ["O", 0.5139, 0.0384, 0.9603], ["In", 0.0057, 0.3364, 0.6652], ["O", 0.0005, 0.6622, 0.6937], ["O", 0.1545, 0.8204, 0.6401], ["O", 0.8502, 0.4639, 0.7408], ["O", 0.6624, 0.3363, 0.9625], ["In", 0.8379, 0.1535, 0.7223], ["O", 0.3504, 0.6764, 0.6401], ["O", 0.132, 0.9469, 0.6959], ["O", 0.3616, 0.3531, 0.6921], ["In", 0.3715, 0.3604, 0.9374], ["Ga", 0.4365, 0.0797, 0.8212], ["In", 0.2881, 0.2824, 0.8266], ["O", 0.8283, 0.6697, 0.6414], ["Ga", 0.8392, 0.9822, 0.9416], ["In", 0.0089, 0.3006, 0.9374], ["O", 0.5094, 0.4964, 0.6412], ["Ga", 0.0166, 0.4887, 0.7559], ["O", 0.1835, 0.5133, 0.6884], ["O", 0.3972, 0.5283, 0.9106], ["In", 0.1733, 0.6745, 0.6641], ["In", 0.9875, 0.0136, 0.8834], ["In", 0.3354, 0.65, 0.7205], ["O", 0.848, 0.6297, 0.9589], ["In", 0.6459, 0.7283, 0.8788], ["Ga", 0.6229, 0.4707, 0.8152], ["O", 0.2878, 0.1078, 0.8035], ["O", 0.7672, 0.323, 0.9155], ["O", 0.3233, 0.1727, 0.9616], ["O", 0.6729, 0.5898, 0.9059], ["O", 0.8272, 0.8406, 0.6898], ["O", 0.4458, 0.8321, 0.7456], ["Ga", 0.1635, 0.0193, 0.9467], ["O", 0.9514, 0.6141, 0.9075], ["In", 0.3454, 0.1056, 0.8837]]}, "structure_after_r2scan": {"lattice_angstrom": [[9.567, 5.524, 0.0], [-9.567, 5.524, 0.0], [0.0, 0.0, 46.603]], "sites_fractional": [["Ga", 0.9981, 0.4997, 0.6017], ["Ga", 0.1646, 0.8327, 0.6011], ["Ga", 0.9953, 0.9997, 0.6027], ["Ga", 0.1629, 0.3301, 0.6018], ["Ga", 0.333, 0.6673, 0.6001], ["Ga", 0.3249, 0.1636, 0.6057], ["Ga", 0.4995, 0.4978, 0.6009], ["Ga", 0.6641, 0.8325, 0.6018], ["Ga", 0.4971, 0.9959, 0.6018], ["Ga", 0.663, 0.3313, 0.6011], ["Ga", 0.8307, 0.6652, 0.602], ["Ga", 0.8309, 0.1643, 0.6008], ["N", 0.1655, 0.6661, 0.5877], ["N", 0.3321, 0.0017, 0.5893], ["N", 0.1623, 0.1637, 0.5888], ["N", 0.3312, 0.4977, 0.5885], ["N", 0.4996, 0.8318, 0.5872], ["N", 0.4935, 0.3284, 0.5887], ["N", 0.6645, 0.6662, 0.5882], ["N", 0.8299, 0.9976, 0.588], ["N", 0.6643, 0.1644, 0.588], ["N", 0.831, 0.4992, 0.5883], ["N", 0.9971, 0.8338, 0.5885], ["N", 0.9976, 0.3321, 0.5881], ["Ga", 0.1664, 0.6667, 0.5461], ["Ga", 0.3335, 0.0012, 0.5471], ["Ga", 0.1666, 0.166, 0.5469], ["Ga", 0.333, 0.4995, 0.5463], ["Ga", 0.5005, 0.8336, 0.5459], ["Ga", 0.4983, 0.3318, 0.5467], ["Ga", 0.6667, 0.6669, 0.5463], ["Ga", 0.8332, 0.9996, 0.5463], ["Ga", 0.6663, 0.1663, 0.5463], ["Ga", 0.8332, 0.5001, 0.5464], ["Ga", 0.9995, 0.8337, 0.5466], ["Ga", 0.9999, 0.3333, 0.5463], ["N", 0.0, 0.5, 0.5326], ["N", 0.1667, 0.8333, 0.5326], ["N", 0.0, 0.0, 0.5326], ["N", 0.1667, 0.3333, 0.5326], ["N", 0.3333, 0.6667, 0.5326], ["N", 0.3333, 0.1667, 0.5326], ["N", 0.5, 0.5, 0.5326], ["N", 0.6667, 0.8333, 0.5326], ["N", 0.5, 0.0, 0.5326], ["N", 0.6667, 0.3333, 0.5326], ["N", 0.8333, 0.6667, 0.5326], ["N", 0.8333, 0.1667, 0.5326], ["Ga", 0.0, 0.5, 0.4906], ["Ga", 0.1667, 0.8333, 0.4906], ["Ga", 0.0, 0.0, 0.4906], ["Ga", 0.1667, 0.3333, 0.4906], ["Ga", 0.3333, 0.6667, 0.4906], ["Ga", 0.3333, 0.1667, 0.4906], ["Ga", 0.5, 0.5, 0.4906], ["Ga", 0.6667, 0.8333, 0.4906], ["Ga", 0.5, 0.0, 0.4906], ["Ga", 0.6667, 0.3333, 0.4906], ["Ga", 0.8333, 0.6667, 0.4906], ["Ga", 0.8333, 0.1667, 0.4906], ["N", 0.1667, 0.6667, 0.4769], ["N", 0.3333, 1.0, 0.4769], ["N", 0.1667, 0.1667, 0.4769], ["N", 0.3333, 0.5, 0.4769], ["N", 0.5, 0.8333, 0.4769], ["N", 0.5, 0.3333, 0.4769], ["N", 0.6667, 0.6667, 0.4769], ["N", 0.8333, 1.0, 0.4769], ["N", 0.6667, 0.1667, 0.4769], ["N", 0.8333, 0.5, 0.4769], ["N", 0.0, 0.8333, 0.4769], ["N", 1.0, 0.3333, 0.4769], ["Ga", 0.1667, 0.6667, 0.4349], ["Ga", 0.3333, 1.0, 0.4349], ["Ga", 0.1667, 0.1667, 0.4349], ["Ga", 0.3333, 0.5, 0.4349], ["Ga", 0.5, 0.8333, 0.4349], ["Ga", 0.5, 0.3333, 0.4349], ["Ga", 0.6667, 0.6667, 0.4349], ["Ga", 0.8333, 1.0, 0.4349], ["Ga", 0.6667, 0.1667, 0.4349], ["Ga", 0.8333, 0.5, 0.4349], ["Ga", 0.0, 0.8333, 0.4349], ["Ga", 1.0, 0.3333, 0.4349], ["N", 0.0, 0.5, 0.4211], ["N", 0.1667, 0.8333, 0.4211], ["N", 0.0, 0.0, 0.4211], ["N", 0.1667, 0.3333, 0.4211], ["N", 0.3333, 0.6667, 0.4211], ["N", 0.3333, 0.1667, 0.4211], ["N", 0.5, 0.5, 0.4211], ["N", 0.6667, 0.8333, 0.4211], ["N", 0.5, 0.0, 0.4211], ["N", 0.6667, 0.3333, 0.4211], ["N", 0.8333, 0.6667, 0.4211], ["N", 0.8333, 0.1667, 0.4211], ["Ga", 0.0, 0.5, 0.3791], ["Ga", 0.1667, 0.8333, 0.3791], ["Ga", 0.0, 0.0, 0.3791], ["Ga", 0.1667, 0.3333, 0.3791], ["Ga", 0.3333, 0.6667, 0.3791], ["Ga", 0.3333, 0.1667, 0.3791], ["Ga", 0.5, 0.5, 0.3791], ["Ga", 0.6667, 0.8333, 0.3791], ["Ga", 0.5, 0.0, 0.3791], ["Ga", 0.6667, 0.3333, 0.3791], ["Ga", 0.8333, 0.6667, 0.3791], ["Ga", 0.8333, 0.1667, 0.3791], ["N", 0.1667, 0.6667, 0.3654], ["N", 0.3333, 1.0, 0.3654], ["N", 0.1667, 0.1667, 0.3654], ["N", 0.3333, 0.5, 0.3654], ["N", 0.5, 0.8333, 0.3654], ["N", 0.5, 0.3333, 0.3654], ["N", 0.6667, 0.6667, 0.3654], ["N", 0.8333, 1.0, 0.3654], ["N", 0.6667, 0.1667, 0.3654], ["N", 0.8333, 0.5, 0.3654], ["N", 0.0, 0.8333, 0.3654], ["N", 1.0, 0.3333, 0.3654], ["H", 0.3333, 1.0, 0.3435], ["H", 0.1667, 0.1667, 0.3435], ["H", 0.3333, 0.5, 0.3435], ["H", 0.5, 0.8333, 0.3435], ["H", 0.6667, 0.6667, 0.3435], ["H", 0.6667, 0.1667, 0.3435], ["H", 0.8333, 0.5, 0.3435], ["H", 0.0, 0.8333, 0.3435], ["H", 1.0, 0.3333, 0.3435], ["Ga", 0.0011, 0.4962, 0.0003], ["Ga", 0.1695, 0.8376, 0.9987], ["Ga", 0.9994, 0.0011, 0.0025], ["Ga", 0.1712, 0.3344, 0.9995], ["Ga", 0.3379, 0.6715, 0.9987], ["Ga", 0.3351, 0.1701, 0.0013], ["Ga", 0.5044, 0.5079, 0.0004], ["Ga", 0.6692, 0.8353, 0.9996], ["Ga", 0.5068, 0.0092, 0.9993], ["Ga", 0.6657, 0.3337, 0.0017], ["Ga", 0.8352, 0.6648, 0.9987], ["Ga", 0.8353, 0.1653, 0.0009], ["N", 0.1684, 0.669, 0.0118], ["N", 0.336, 0.0024, 0.0136], ["N", 0.1678, 0.168, 0.0147], ["N", 0.335, 0.5047, 0.0135], ["N", 0.5035, 0.839, 0.0131], ["N", 0.5002, 0.3381, 0.014], ["N", 0.673, 0.6704, 0.0136], ["N", 0.8326, 0.9981, 0.015], ["N", 0.671, 0.1702, 0.0145], ["N", 0.8358, 0.5006, 0.0139], ["N", 0.0013, 0.8316, 0.0131], ["N", 0.0042, 0.3325, 0.014], ["Ga", 0.1673, 0.6673, 0.0548], ["Ga", 0.3338, 0.0, 0.0555], ["Ga", 0.1669, 0.1675, 0.0561], ["Ga", 0.3332, 0.5006, 0.0554], ["Ga", 0.5007, 0.8344, 0.0551], ["Ga", 0.4998, 0.3342, 0.0559], ["Ga", 0.6681, 0.6675, 0.0554], ["Ga", 0.8327, 0.9994, 0.0562], ["Ga", 0.6671, 0.1666, 0.056], ["Ga", 0.8339, 0.5005, 0.0556], ["Ga", 0.0001, 0.8323, 0.0553], ["Ga", 0.0009, 0.333, 0.0556], ["N", 0.0, 0.5, 0.0695], ["N", 0.1667, 0.8333, 0.0695], ["N", 0.0, 0.0, 0.0695], ["N", 0.1667, 0.3333, 0.0695], ["N", 0.3333, 0.6667, 0.0695], ["N", 0.3333, 0.1667, 0.0695], ["N", 0.5, 0.5, 0.0695], ["N", 0.6667, 0.8333, 0.0695], ["N", 0.5, 0.0, 0.0695], ["N", 0.6667, 0.3333, 0.0695], ["N", 0.8333, 0.6667, 0.0695], ["N", 0.8333, 0.1667, 0.0695], ["Ga", 0.0, 0.5, 0.1115], ["Ga", 0.1667, 0.8333, 0.1115], ["Ga", 0.0, 0.0, 0.1115], ["Ga", 0.1667, 0.3333, 0.1115], ["Ga", 0.3333, 0.6667, 0.1115], ["Ga", 0.3333, 0.1667, 0.1115], ["Ga", 0.5, 0.5, 0.1115], ["Ga", 0.6667, 0.8333, 0.1115], ["Ga", 0.5, 0.0, 0.1115], ["Ga", 0.6667, 0.3333, 0.1115], ["Ga", 0.8333, 0.6667, 0.1115], ["Ga", 0.8333, 0.1667, 0.1115], ["N", 0.1667, 0.6667, 0.1252], ["N", 0.3333, 1.0, 0.1252], ["N", 0.1667, 0.1667, 0.1252], ["N", 0.3333, 0.5, 0.1252], ["N", 0.5, 0.8333, 0.1252], ["N", 0.5, 0.3333, 0.1252], ["N", 0.6667, 0.6667, 0.1252], ["N", 0.8333, 1.0, 0.1252], ["N", 0.6667, 0.1667, 0.1252], ["N", 0.8333, 0.5, 0.1252], ["N", 0.0, 0.8333, 0.1252], ["N", 1.0, 0.3333, 0.1252], ["Ga", 0.1667, 0.6667, 0.1672], ["Ga", 0.3333, 1.0, 0.1672], ["Ga", 0.1667, 0.1667, 0.1672], ["Ga", 0.3333, 0.5, 0.1672], ["Ga", 0.5, 0.8333, 0.1672], ["Ga", 0.5, 0.3333, 0.1672], ["Ga", 0.6667, 0.6667, 0.1672], ["Ga", 0.8333, 1.0, 0.1672], ["Ga", 0.6667, 0.1667, 0.1672], ["Ga", 0.8333, 0.5, 0.1672], ["Ga", 0.0, 0.8333, 0.1672], ["Ga", 1.0, 0.3333, 0.1672], ["N", 0.0, 0.5, 0.1809], ["N", 0.1667, 0.8333, 0.1809], ["N", 0.0, 0.0, 0.1809], ["N", 0.1667, 0.3333, 0.1809], ["N", 0.3333, 0.6667, 0.1809], ["N", 0.3333, 0.1667, 0.1809], ["N", 0.5, 0.5, 0.1809], ["N", 0.6667, 0.8333, 0.1809], ["N", 0.5, 0.0, 0.1809], ["N", 0.6667, 0.3333, 0.1809], ["N", 0.8333, 0.6667, 0.1809], ["N", 0.8333, 0.1667, 0.1809], ["Ga", 0.0, 0.5, 0.2229], ["Ga", 0.1667, 0.8333, 0.2229], ["Ga", 0.0, 0.0, 0.2229], ["Ga", 0.1667, 0.3333, 0.2229], ["Ga", 0.3333, 0.6667, 0.2229], ["Ga", 0.3333, 0.1667, 0.2229], ["Ga", 0.5, 0.5, 0.2229], ["Ga", 0.6667, 0.8333, 0.2229], ["Ga", 0.5, 0.0, 0.2229], ["Ga", 0.6667, 0.3333, 0.2229], ["Ga", 0.8333, 0.6667, 0.2229], ["Ga", 0.8333, 0.1667, 0.2229], ["N", 0.1667, 0.6667, 0.2367], ["N", 0.3333, 1.0, 0.2367], ["N", 0.1667, 0.1667, 0.2367], ["N", 0.3333, 0.5, 0.2367], ["N", 0.5, 0.8333, 0.2367], ["N", 0.5, 0.3333, 0.2367], ["N", 0.6667, 0.6667, 0.2367], ["N", 0.8333, 1.0, 0.2367], ["N", 0.6667, 0.1667, 0.2367], ["N", 0.8333, 0.5, 0.2367], ["N", 0.0, 0.8333, 0.2367], ["N", 1.0, 0.3333, 0.2367], ["H", 0.3333, 1.0, 0.2585], ["H", 0.1667, 0.1667, 0.2585], ["H", 0.3333, 0.5, 0.2585], ["H", 0.5, 0.8333, 0.2585], ["H", 0.6667, 0.6667, 0.2585], ["H", 0.6667, 0.1667, 0.2585], ["H", 0.8333, 0.5, 0.2585], ["H", 0.0, 0.8333, 0.2585], ["H", 1.0, 0.3333, 0.2585], ["In", 0.491, 0.4725, 0.7288], ["O", 0.9758, 0.9947, 0.6428], ["O", 0.182, 0.3353, 0.9597], ["O", 0.6196, 0.5747, 0.8473], ["In", 0.3319, 0.4953, 0.6626], ["Ga", 0.5047, 0.6834, 0.9393], ["Ga", 0.0611, 0.352, 0.8186], ["O", 0.9359, 0.7917, 0.7453], ["O", 0.0841, 0.6065, 0.8549], ["In", 0.9934, 0.8314, 0.6631], ["O", 0.931, 0.2879, 0.8467], ["O", 0.5098, 0.1623, 0.691], ["O", 0.3075, 0.1727, 0.6451], ["O", 0.8318, 0.3226, 0.6908], ["O", 0.2347, 0.4531, 0.8389], ["In", 0.7393, 0.2353, 0.829], ["O", 0.6636, 0.4891, 0.6933], ["Ga", 0.1576, 0.3188, 0.7541], ["In", 0.6597, 0.1602, 0.663], ["In", 0.7959, 0.9509, 0.8183], ["O", 0.1325, 0.2773, 0.793], ["O", 0.1466, 0.6679, 0.7443], ["O", 0.563, 0.0664, 0.8449], ["O", 0.7859, 0.9742, 0.7453], ["O", 0.4453, 0.7141, 0.8567], ["O", 0.2968, 0.964, 0.8491], ["O", 0.3637, 0.7028, 0.9591], ["O", 0.8402, 0.1408, 0.9625], ["O", 0.8338, 0.1574, 0.641], ["Ga", 0.8368, 0.6947, 0.9224], ["O", 0.9251, 0.1214, 0.9127], ["O", 0.0044, 0.3311, 0.7425], ["O", 0.6648, 0.8365, 0.6427], ["O", 0.4349, 0.9866, 0.7883], ["In", 0.3572, 0.8646, 0.937], ["O", 0.6734, 0.9999, 0.6874], ["O", 0.9728, 0.1527, 0.689], ["O", 0.2594, 0.936, 0.7432], ["O", 0.6043, 0.8081, 0.7999], ["O", 0.979, 0.459, 0.9612], ["Ga", 0.788, 0.8218, 0.7302], ["O", 0.0846, 0.7683, 0.7975], ["O", 0.3541, 0.8166, 0.6898], ["O", 0.546, 0.8189, 0.909], ["O", 0.6344, 0.6646, 0.7409], ["In", 0.6643, 0.3226, 0.7629], ["O", 0.4794, 0.2962, 0.7473], ["O", 0.1852, 0.8698, 0.9582], ["O", 0.5948, 0.2805, 0.8057], ["O", 0.4812, 0.2862, 0.9129], ["In", 0.2901, 0.1258, 0.7598], ["O", 0.6763, 0.8318, 0.9597], ["O", 0.0193, 0.8384, 0.868], ["O", 0.1678, 0.1769, 0.7357], ["Ga", 0.0879, 0.734, 0.8829], ["O", 0.3161, 0.4877, 0.7449], ["O", 0.7788, 0.1134, 0.7994], ["O", 0.9966, 0.9939, 0.9629], ["O", 0.6509, 0.3174, 0.6402], ["O", 0.0789, 0.4342, 0.902], ["In", 0.6653, 0.6595, 0.6679], ["O", 0.4902, 0.6698, 0.6871], ["In", 0.4547, 0.9974, 0.717], ["In", 0.494, 0.3137, 0.6661], ["O", 0.7503, 0.3996, 0.8553], ["In", 0.9111, 0.4167, 0.8804], ["Ga", 0.5028, 0.8322, 0.6633], ["Ga", 0.1104, 0.6354, 0.8165], ["O", 0.2606, 0.764, 0.8969], ["Ga", 0.8269, 0.9969, 0.6647], ["O", 0.5045, 0.5351, 0.9614], ["O", 0.5105, 0.9795, 0.6406], ["O", 0.1618, 0.3337, 0.6416], ["Ga", 0.086, 0.8071, 0.724], ["In", 0.6035, 0.4237, 0.8788], ["O", 0.0051, 0.465, 0.7964], ["In", 0.4686, 0.9034, 0.8741], ["In", 0.1071, 0.9386, 0.8287], ["O", 0.9247, 0.8803, 0.804], ["O", 0.8546, 0.861, 0.9149], ["O", 0.2817, 0.6888, 0.7997], ["In", 0.1698, 0.1529, 0.687], ["O", 0.1112, 0.1167, 0.848], ["O", 0.6474, 0.137, 0.7435], ["O", 0.7837, 0.9224, 0.8611], ["In", 0.6152, 0.9635, 0.7724], ["Ga", 0.2919, 0.8187, 0.7718], ["O", 0.7634, 0.5494, 0.7898], ["O", 0.1708, 0.0657, 0.9093], ["In", 0.2639, 0.5617, 0.8813], ["Ga", 0.5774, 0.1962, 0.9333], ["In", 0.4285, 0.629, 0.8146], ["O", 0.4464, 0.453, 0.8017], ["O", 0.0108, 0.5024, 0.6409], ["Ga", 0.8296, 0.4875, 0.7009], ["O", 0.4618, 0.0408, 0.906], ["Ga", 0.8309, 0.4619, 0.9447], ["Ga", 0.9012, 0.7287, 0.7833], ["O", 0.4305, 0.2696, 0.853], ["O", 0.5111, 0.0392, 0.9599], ["In", 0.9999, 0.3372, 0.6651], ["O", 0.995, 0.6644, 0.6939], ["O", 0.1507, 0.822, 0.6402], ["O", 0.8427, 0.4661, 0.7409], ["O", 0.6581, 0.3367, 0.9624], ["In", 0.8304, 0.1541, 0.7221], ["O", 0.3462, 0.6779, 0.6401], ["O", 0.1269, 0.95, 0.6961], ["O", 0.356, 0.3545, 0.692], ["In", 0.3652, 0.3613, 0.9375], ["Ga", 0.4314, 0.0831, 0.8208], ["In", 0.2828, 0.2864, 0.8264], ["O", 0.8244, 0.6716, 0.6414], ["Ga", 0.8367, 0.9851, 0.942], ["In", 0.0039, 0.3028, 0.9376], ["O", 0.5049, 0.4978, 0.6413], ["Ga", 0.0086, 0.49, 0.756], ["O", 0.1777, 0.5141, 0.6885], ["O", 0.3886, 0.528, 0.9106], ["In", 0.1687, 0.6754, 0.664], ["In", 0.9819, 0.0152, 0.8837], ["In", 0.3287, 0.6517, 0.7204], ["O", 0.8401, 0.6299, 0.959], ["In", 0.6361, 0.7333, 0.8787], ["Ga", 0.6165, 0.4757, 0.8149], ["O", 0.2817, 0.1107, 0.8034], ["O", 0.7627, 0.321, 0.9158], ["O", 0.3201, 0.1743, 0.9616], ["O", 0.6635, 0.5948, 0.9057], ["O", 0.8222, 0.8418, 0.6899], ["O", 0.4379, 0.8333, 0.7456], ["Ga", 0.1604, 0.0202, 0.947], ["O", 0.9388, 0.6125, 0.9074], ["In", 0.3389, 0.1115, 0.8837]]}, "definitions": "The barrier for holes is the channel's valence edge less the insulator's, and that for electrons is the insulator's conduction edge less the channel's. By our own rule, the glass's valence edge passes over one filled level for every 20 anions, which in oxides usually puts it 0.2 to 0.7 eV under the highest, and with nitrogen can put it further. Its conduction edge passes over up to as many empty levels that are spread over fewer than ten atoms.", "run_times": ["r²SCAN and HSE06 on the channel's crystal (4 atoms): 11 s on 16 vCPUs (Intel Xeon).", "melt, quench and vibrations of the glass with PET-MAD, 6 runs (120 atoms): 2,836 to 3,031 s each on 4 vCPUs (AMD EPYC).", "r²SCAN relaxation of the glass in the DFT code, 6 runs (120 atoms): 208 to 765 s each on 16 vCPUs (Intel Xeon).", "levels of the glass in the DFT code, once with HSE06 and twice with dielectric-dependent PBE0, 6 runs (120 atoms): 506 to 1,258 s each on 16 vCPUs (Intel Xeon).", "melt and quench of the insulator on the channel with PET-MAD, 10 runs (302 atoms): 1,080 to 1,969 s each on 16 vCPUs (AMD EPYC).", "r²SCAN relaxation of the stack in the DFT code, 10 runs (392 atoms): 511 to 1,556 s each on 16 vCPUs (Intel Xeon)."]}